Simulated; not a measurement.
{"material": "YS on O-terminated diamond(110)", "family": "contacts to diamond", "design": {"semiconductor": "diamond", "face": "(110)", "contact": "YS", "termination": "O"}, "name": "YS on O-terminated diamond(110)", "semiconductor": "diamond", "semiconductor_face": "(110)", "contact": "YS", "contact_structure": "relaxed from COD 1539528", "contact_space_group": "Fm-3m", "spin": "none, so any magnetic order is left out", "terminating_element": "O", "segregated_element": null, "method": "Periodic cells of alternating semiconductor and contact, each with two interfaces and its own orientation of the contact, which takes the strain. The learned potential PET-MAD chose each cell's endings and arrangement. Our DFT code then relaxed all but the semiconductor's middle in r²SCAN (PAW, 480 eV). A barrier joins r²SCAN's Fermi level to the bulk's HSE06 band edges through the electrostatic potential in that middle, with spin–orbit coupling in the valence edge. It and the interface energy are means of the cell's two interfaces. The interface energy is against the bulk semiconductor and the strained contact, whose strain energy is the learned potential's, at the chemical potentials given, which are in the middle of any range that is left free, and against the pure element for any added atoms. That with no reservoir has each cell at the potentials that favour it least, of those that the two crystals allow. A relaxation has settled once its forces are under 0.12 eV/Å and the next step promises under 0.03 eV, or once they are under 0.35 eV/Å and two steps have gained under 0.03 eV.", "check_against_measurements": {"summary": "This method failed its comparison with measurements on such contacts. Against published hole barriers of 38 contacts on bare or terminated diamond, it was 0.62 eV off (root mean square), and 0.31 eV too high on average. The difference between two contacts or terminations was 0.66 eV off, which ties with the 0.67 eV of predicting none. Compounds and interface energies are unchecked. That comparison came before terminated faces were made to keep their order, and a rerun of most of those cases was no better. The calculated gap is 5.30 eV, against a measured 5.47 (as quoted by Baumann and Nemanich, Journal of Applied Physics 83, 2072, 1998). So these values are this method's, and aren't known to be a real contact's.", "properties": {}}, "notes": ["with one cell, the barrier is that of the arrangement found, and another search could give a different one", "the interface energy includes the added atoms' binding, against their own gas or crystal, so it can be negative", "every interface is clean and at 0 K; the search lets the outer 3 to 4 Å of each crystal mix, which for a reactive metal can take up most or all of the contact, as that may be only 11 Å thick", "the search is short and can miss the lowest arrangement, and the barriers have no image lowering or band bending", "the k-mesh is shifted to leave out the zone's centre, so states at a band's very edge aren't sampled; a negative barrier means that the Fermi level lies in the band, and its size is rough", "VASP supplied the band edges' small steps from the k-mesh to the true extrema, and the spin–orbit shift", "each face has one terminating atom for each of its outer atoms, and the search favoured arrangements that keep that layer on it under the contact"], "caution": "Some of these results are doubtful; see the notes after them.", "electron_barrier_eV": 3.6, "hole_barrier_eV": 1.7, "hse06_band_gap_eV": 5.3, "interface_energy_J_per_m2": -5.51, "interface_energy_with_no_reservoir_J_per_m2": -4.15, "values_are": "means over the cells", "cells_without_a_result": 0, "barrier_standard_error_eV": 0.52, "barrier_standard_error_is": "from the 0.52 eV by which such a contact's cells usually scatter", "chemical_potentials_against_the_elements_eV": {"C": 0.0, "Y": -2.28, "S": -2.28}, "cells": [{"contact_face": "(111)", "contact_strains_percent": [5.2, -3.3], "area_angstrom2": 53.8, "formula": "C156O24S16Y20", "electron_barrier_eV": 3.6, "hole_barrier_eV": 1.7, "interface_energy_J_per_m2": -5.51, "k_mesh": [4, 4, 1], "largest_force_eV_per_angstrom": 0.38, "relaxation_settled": false, "thickest_mixed_layer_angstrom": 0.0, "contact_atoms": 36, "contact_atoms_over_3.6_angstrom_from_the_semiconductors": 28, "structure_from_the_learned_potential": {"lattice_angstrom": [[0.0, 7.121, 0.0], [-7.553, 0.0, 0.0], [-0.371, 3.554, 33.928]], "species": ["Y", "Y", "Y", "Y", "S", "S", "S", "S", "Y", "Y", "Y", "Y", "O", "O", "O", "O", "O", "O", "O", "O", "O", "O", "O", "O", "C", "C", "C", "C", "C", "C", "C", "C", "C", "C", "C", "C", "C", "C", "C", "C", "C", "C", "C", "C", "C", "C", "C", "C", "C", "C", "C", "C", "C", "C", "C", "C", "C", "C", "C", "C", "C", "C", "C", "C", "C", "C", "C", "C", "C", "C", "C", "C", "C", "C", "C", "C", "C", "C", "C", "C", "C", "C", "C", "C", "C", "C", "C", "C", "C", "C", "C", "C", "C", "C", "C", "C", "C", "C", "C", "C", "C", "C", "C", "C", "C", "C", "C", "C", "C", "C", "C", "C", "C", "C", "C", "C", "C", "C", "C", "C", "C", "C", "C", "C", "C", "C", "C", "C", "C", "C", "C", "C", "C", "C", "C", "C", "C", "C", "C", "C", "C", "C", "C", "C", "C", "C", "C", "C", "C", "C", "C", "C", "C", "C", "C", "C", "C", "C", "C", "C", "C", "C", "C", "C", "C", "C", "C", "C", "C", "C", "C", "C", "C", "C", "C", "C", "C", "C", "C", "C", "O", "O", "O", "O", "O", "O", "O", "O", "O", "O", "O", "O", "Y", "Y", "Y", "Y", "S", "S", "S", "S", "Y", "Y", "Y", "Y", "S", "S", "S", "S", "Y", "Y", "Y", "Y", "S", "S", "S", "S"], "cartesian_positions_angstrom": [[-4.546, 6.508, -14.464], [-0.776, 6.505, -14.461], [-2.665, 2.948, -14.46], [-6.44, 2.94, -14.456], [-2.659, 0.638, -12.884], [-6.435, 0.597, -12.879], [-0.776, 4.174, -12.877], [-4.561, 4.191, -12.875], [-6.498, 5.294, -10.778], [-4.585, 1.78, -10.762], [-2.667, 5.336, -10.771], [-0.674, 1.752, -10.758], [-2.522, 3.406, -9.872], [-5.012, 6.982, -9.848], [-0.058, 7.008, -9.775], [-2.49, 0.034, -9.732], [-7.492, 3.522, -9.728], [-5.09, 3.581, -9.722], [-6.308, 1.718, -9.318], [-1.255, 5.303, -9.197], [-3.782, 5.35, -9.078], [-3.756, 1.846, -8.983], [-1.29, 1.872, -8.931], [-6.273, 5.452, -8.884], [-2.521, 3.574, -8.306], [-5.03, 0.041, -8.305], [-0.004, 0.081, -8.293], [-2.511, 0.09, -8.277], [-7.539, 3.65, -8.268], [-5.05, 3.655, -8.265], [-6.286, 0.926, -8.234], [-1.268, 4.467, -8.177], [-3.77, 4.461, -8.119], [-3.777, 0.904, -8.086], [-1.263, 0.916, -8.052], [-6.293, 4.488, -8.021], [-2.521, 6.213, -6.986], [-5.034, 2.656, -6.976], [0.002, 2.654, -6.974], [-0.008, 6.223, -6.961], [-6.29, 1.781, -6.948], [-5.028, 6.212, -6.949], [-2.517, 2.648, -6.942], [-1.268, 5.339, -6.922], [-3.768, 5.33, -6.879], [-3.783, 1.767, -6.858], [-1.253, 1.77, -6.835], [-6.297, 5.346, -6.818], [-6.298, 0.894, -5.685], [-2.525, 7.116, -5.689], [-7.555, 3.558, -5.684], [-5.036, 3.566, -5.679], [-5.036, 0.004, -5.686], [-7.562, 0.005, -5.684], [-1.263, 4.449, -5.676], [-2.516, 3.554, -5.678], [-3.771, 4.447, -5.654], [-3.782, 0.892, -5.637], [-1.267, 0.891, -5.623], [-6.299, 4.453, -5.621], [-6.296, 1.774, -4.416], [-2.517, 6.22, -4.421], [-5.042, 2.666, -4.417], [-7.557, 2.66, -4.416], [-1.251, 5.336, -4.416], [-5.034, 6.231, -4.414], [0.004, 6.228, -4.409], [-2.522, 2.663, -4.408], [-3.782, 5.333, -4.404], [-3.782, 1.776, -4.395], [-1.265, 1.774, -4.388], [-6.29, 5.336, -4.389], [0.0, 0.0, -3.147], [-1.259, 4.451, -3.147], [0.0, 3.561, -3.147], [-1.259, 0.89, -3.147], [-5.036, 0.0, -3.147], [-6.294, 4.451, -3.147], [-5.036, 3.561, -3.147], [-6.294, 0.89, -3.147], [-2.518, 0.0, -3.147], [-3.777, 4.451, -3.147], [-2.518, 3.561, -3.147], [-3.777, 0.89, -3.147], [-6.294, 1.78, -1.888], [0.0, 6.231, -1.888], [-6.294, 5.341, -1.888], [0.0, 2.67, -1.888], [-3.777, 1.78, -1.888], [-5.036, 6.231, -1.888], [-3.777, 5.341, -1.888], [-5.036, 2.67, -1.888], [-1.259, 1.78, -1.888], [-2.518, 6.231, -1.888], [-1.259, 5.341, -1.888], [-2.518, 2.67, -1.888], [-5.036, 3.561, -0.629], [-6.294, 0.89, -0.629], [-5.036, 0.0, -0.629], [-6.294, 4.451, -0.629], [-2.518, 3.561, -0.629], [-3.777, 0.89, -0.629], [-2.518, 0.0, -0.629], [-3.777, 4.451, -0.629], [0.0, 3.561, -0.629], [-1.259, 0.89, -0.629], [0.0, 0.0, -0.629], [-1.259, 4.451, -0.629], [-3.777, 5.341, 0.629], [-5.036, 2.67, 0.629], [-3.777, 1.78, 0.629], [-5.036, 6.231, 0.629], [-1.259, 5.341, 0.629], [-2.518, 2.67, 0.629], [-1.259, 1.78, 0.629], [-2.518, 6.231, 0.629], [-6.294, 5.341, 0.629], [-7.553, 2.67, 0.629], [-6.294, 1.78, 0.629], [-7.553, 6.231, 0.629], [-2.518, 0.0, 1.888], [-3.777, 4.451, 1.888], [-2.518, 3.561, 1.888], [-3.777, 0.89, 1.888], [0.0, 0.0, 1.888], [-1.259, 4.451, 1.888], [0.0, 3.561, 1.888], [-1.259, 0.89, 1.888], [-5.036, 0.0, 1.888], [-6.294, 4.451, 1.888], [-5.036, 3.561, 1.888], [-6.294, 0.89, 1.888], [-1.259, 1.78, 3.147], [-2.518, 6.231, 3.147], [-1.259, 5.341, 3.147], [-2.518, 2.67, 3.147], [-6.294, 1.78, 3.147], [-7.553, 6.231, 3.147], [-6.294, 5.341, 3.147], [-7.553, 2.67, 3.147], [-3.777, 1.78, 3.147], [-5.036, 6.231, 3.147], [-3.777, 5.341, 3.147], [-5.036, 2.67, 3.147], [-5.037, 3.551, 4.371], [-2.523, 7.116, 4.376], [0.001, -0.001, 4.382], [-7.557, 3.555, 4.406], [-2.52, 3.557, 4.407], [-3.78, 0.875, 4.424], [-1.262, 4.445, 4.426], [-6.29, 4.443, 4.426], [-5.044, 7.115, 4.426], [-1.263, 0.88, 4.42], [-6.299, 0.884, 4.425], [-3.785, 4.443, 4.422], [-5.033, 2.662, 5.568], [-2.525, 6.232, 5.583], [-7.547, 6.236, 5.596], [-0.004, 2.664, 5.628], [-2.506, 2.666, 5.649], [-1.26, 5.363, 5.688], [-5.042, 6.219, 5.68], [-6.295, 1.788, 5.695], [-3.768, 1.787, 5.698], [-3.786, 5.349, 5.71], [-6.294, 5.351, 5.725], [-1.258, 1.788, 5.712], [-5.038, 3.512, 6.773], [-2.519, 7.081, 6.806], [-7.551, 7.092, 6.824], [-0.009, 3.53, 6.866], [-2.51, 3.529, 6.906], [-5.046, 7.074, 6.968], [-6.284, 4.345, 7.015], [-1.264, 0.788, 7.014], [-3.79, 4.352, 7.014], [-3.777, 0.811, 7.039], [-1.256, 4.423, 7.041], [-6.301, 0.839, 7.053], [-5.059, 2.549, 7.634], [-2.489, 6.12, 7.68], [-0.026, 6.158, 7.725], [-0.004, 2.63, 7.817], [-2.509, 2.679, 7.914], [-5.028, 6.282, 8.052], [-6.23, 4.417, 8.48], [-1.284, 0.834, 8.476], [-3.839, 4.46, 8.478], [-3.732, 0.985, 8.535], [-1.258, 4.577, 8.601], [-6.315, 1.013, 8.596], [-3.123, 6.241, 9.502], [-1.129, 2.653, 9.51], [-6.758, 6.219, 9.505], [-4.863, 2.702, 9.53], [-6.797, 3.797, 11.618], [-3.024, 3.813, 11.62], [-1.145, 0.226, 11.63], [-4.92, 0.272, 11.623], [-4.916, 5.05, 13.194], [-1.137, 5.042, 13.2], [-3.026, 1.486, 13.2], [-6.811, 1.483, 13.203], [-4.918, 2.741, 14.753], [-3.029, 6.298, 14.753], [-1.142, 2.737, 14.756], [-6.803, 6.296, 14.755], [-1.141, 0.431, 16.331], [-6.807, 3.992, 16.331], [-4.916, 0.432, 16.332], [-3.029, 3.992, 16.332], [-6.808, 1.683, 17.918], [-4.922, 5.248, 17.917], [-3.03, 1.687, 17.916], [-1.144, 5.248, 17.918]]}, "structure_relaxed_in_r2scan": {"lattice_angstrom": [[0.0, 7.121, 0.0], [-7.553, 0.0, 0.0], [-0.761, 2.696, 34.292]], "species": ["Y", "Y", "Y", "Y", "S", "S", "S", "S", "Y", "Y", "Y", "Y", "O", "O", "O", "O", "O", "O", "O", "O", "O", "O", "O", "O", "C", "C", "C", "C", "C", "C", "C", "C", "C", "C", "C", "C", "C", "C", "C", "C", "C", "C", "C", "C", "C", "C", "C", "C", "C", "C", "C", "C", "C", "C", "C", "C", "C", "C", "C", "C", "C", "C", "C", "C", "C", "C", "C", "C", "C", "C", "C", "C", "C", "C", "C", "C", "C", "C", "C", "C", "C", "C", "C", "C", "C", "C", "C", "C", "C", "C", "C", "C", "C", "C", "C", "C", "C", "C", "C", "C", "C", "C", "C", "C", "C", "C", "C", "C", "C", "C", "C", "C", "C", "C", "C", "C", "C", "C", "C", "C", "C", "C", "C", "C", "C", "C", "C", "C", "C", "C", "C", "C", "C", "C", "C", "C", "C", "C", "C", "C", "C", "C", "C", "C", "C", "C", "C", "C", "C", "C", "C", "C", "C", "C", "C", "C", "C", "C", "C", "C", "C", "C", "C", "C", "C", "C", "C", "C", "C", "C", "C", "C", "C", "C", "C", "C", "C", "C", "C", "C", "O", "O", "O", "O", "O", "O", "O", "O", "O", "O", "O", "O", "Y", "Y", "Y", "Y", "S", "S", "S", "S", "Y", "Y", "Y", "Y", "S", "S", "S", "S", "Y", "Y", "Y", "Y", "S", "S", "S", "S"], "cartesian_positions_angstrom": [[-4.305, 6.836, -14.795], [-0.526, 6.8, -14.753], [-2.39, 3.001, -13.79], [-6.13, 3.041, -13.945], [-2.426, 0.412, -12.999], [-6.191, 0.432, -13.017], [-0.485, 4.705, -13.127], [-4.266, 4.767, -13.216], [-6.175, 5.099, -10.902], [-4.32, 1.671, -10.94], [-2.434, 5.248, -11.01], [-0.309, 1.819, -10.883], [-2.407, 2.932, -11.694], [-4.881, 6.926, -9.706], [-0.056, 6.997, -9.791], [-2.637, -0.16, -9.631], [-7.412, 3.534, -9.721], [-5.968, 2.951, -11.825], [-6.109, 1.832, -9.287], [-1.46, 5.074, -9.292], [-3.965, 4.436, -9.724], [-3.759, 1.994, -9.004], [-1.453, 1.962, -9.111], [-6.164, 5.321, -8.971], [-2.518, 3.529, -8.006], [-4.996, 0.086, -8.332], [-0.009, 0.146, -8.413], [-2.541, 0.11, -8.308], [-7.535, 3.627, -8.29], [-5.052, 3.554, -7.938], [-6.245, 0.987, -8.245], [-1.306, 4.391, -8.184], [-3.817, 4.19, -8.382], [-3.778, 1.026, -8.09], [-1.3, 1.023, -8.167], [-6.269, 4.409, -8.057], [-2.519, 6.227, -7.043], [-5.035, 2.64, -6.84], [0.009, 2.655, -6.977], [-0.006, 6.24, -7.028], [-6.294, 1.776, -6.918], [-5.026, 6.226, -7.02], [-2.52, 2.657, -6.847], [-1.263, 5.35, -6.959], [-3.775, 5.359, -7.007], [-3.775, 1.781, -6.807], [-1.25, 1.788, -6.875], [-6.294, 5.353, -6.866], [-6.298, 0.878, -5.685], [-2.519, 7.112, -5.697], [-7.551, 3.576, -5.694], [-5.038, 3.579, -5.616], [-5.029, -0.006, -5.694], [-7.559, -0.001, -5.702], [-1.258, 4.469, -5.676], [-2.518, 3.583, -5.632], [-3.777, 4.467, -5.692], [-3.774, 0.875, -5.63], [-1.258, 0.886, -5.665], [-6.294, 4.47, -5.629], [-6.301, 1.773, -4.412], [-2.514, 6.227, -4.424], [-5.038, 2.665, -4.389], [-7.555, 2.672, -4.421], [-1.253, 5.344, -4.413], [-5.034, 6.23, -4.419], [0.005, 6.228, -4.418], [-2.514, 2.672, -4.394], [-3.775, 5.347, -4.419], [-3.774, 1.775, -4.385], [-1.254, 1.774, -4.401], [-6.291, 5.344, -4.389], [0.0, 0.0, -3.147], [-1.259, 4.451, -3.147], [0.0, 3.561, -3.147], [-1.259, 0.89, -3.147], [-5.036, 0.0, -3.147], [-6.294, 4.451, -3.147], [-5.036, 3.561, -3.147], [-6.294, 0.89, -3.147], [-2.518, 0.0, -3.147], [-3.777, 4.451, -3.147], [-2.518, 3.561, -3.147], [-3.777, 0.89, -3.147], [-6.294, 1.78, -1.888], [0.0, 6.231, -1.888], [-6.294, 5.341, -1.888], [0.0, 2.67, -1.888], [-3.777, 1.78, -1.888], [-5.036, 6.231, -1.888], [-3.777, 5.341, -1.888], [-5.036, 2.67, -1.888], [-1.259, 1.78, -1.888], [-2.518, 6.231, -1.888], [-1.259, 5.341, -1.888], [-2.518, 2.67, -1.888], [-5.036, 3.561, -0.629], [-6.294, 0.89, -0.629], [-5.036, 0.0, -0.629], [-6.294, 4.451, -0.629], [-2.518, 3.561, -0.629], [-3.777, 0.89, -0.629], [-2.518, 0.0, -0.629], [-3.777, 4.451, -0.629], [0.0, 3.561, -0.629], [-1.259, 0.89, -0.629], [0.0, 0.0, -0.629], [-1.259, 4.451, -0.629], [-3.777, 5.341, 0.629], [-5.036, 2.67, 0.629], [-3.777, 1.78, 0.629], [-5.036, 6.231, 0.629], [-1.259, 5.341, 0.629], [-2.518, 2.67, 0.629], [-1.259, 1.78, 0.629], [-2.518, 6.231, 0.629], [-6.294, 5.341, 0.629], [-7.553, 2.67, 0.629], [-6.294, 1.78, 0.629], [-7.553, 6.231, 0.629], [-2.518, 0.0, 1.888], [-3.777, 4.451, 1.888], [-2.518, 3.561, 1.888], [-3.777, 0.89, 1.888], [0.0, 0.0, 1.888], [-1.259, 4.451, 1.888], [0.0, 3.561, 1.888], [-1.259, 0.89, 1.888], [-5.036, 0.0, 1.888], [-6.294, 4.451, 1.888], [-5.036, 3.561, 1.888], [-6.294, 0.89, 1.888], [-1.259, 1.78, 3.147], [-2.518, 6.231, 3.147], [-1.259, 5.341, 3.147], [-2.518, 2.67, 3.147], [-6.294, 1.78, 3.147], [-7.553, 6.231, 3.147], [-6.294, 5.341, 3.147], [-7.553, 2.67, 3.147], [-3.777, 1.78, 3.147], [-5.036, 6.231, 3.147], [-3.777, 5.341, 3.147], [-5.036, 2.67, 3.147], [-5.032, 3.548, 4.375], [-2.522, 7.128, 4.401], [0.001, 0.012, 4.38], [-7.555, 3.541, 4.428], [-2.514, 3.538, 4.418], [-3.767, 0.896, 4.44], [-1.259, 4.429, 4.378], [-6.295, 4.431, 4.369], [-5.023, 7.132, 4.419], [-1.254, 0.897, 4.434], [-6.297, 0.89, 4.432], [-3.771, 4.439, 4.428], [-5.036, 2.661, 5.61], [-2.52, 6.229, 5.611], [-7.55, 6.238, 5.563], [0.01, 2.655, 5.739], [-2.506, 2.653, 5.703], [-1.247, 5.359, 5.59], [-5.028, 6.242, 5.658], [-6.298, 1.783, 5.758], [-3.771, 1.774, 5.768], [-3.778, 5.358, 5.714], [-6.291, 5.378, 5.592], [-1.244, 1.787, 5.782], [-5.058, 3.605, 6.802], [-2.458, 6.987, 6.909], [-7.544, 6.987, 6.843], [0.046, 3.826, 7.129], [-2.471, 3.62, 6.927], [-5.084, 7.035, 6.986], [-6.274, 4.464, 6.689], [-1.221, 0.787, 7.048], [-3.793, 4.394, 7.034], [-3.759, 0.739, 7.151], [-1.258, 4.486, 6.75], [-6.335, 0.814, 7.078], [-5.152, 2.692, 7.718], [-2.306, 6.038, 7.847], [-0.015, 6.028, 7.76], [0.2, 3.586, 8.468], [-2.314, 2.956, 8.049], [-5.215, 6.196, 8.029], [-5.316, 5.076, 10.576], [-1.141, 1.062, 8.37], [-3.914, 4.489, 8.462], [-3.714, 1.008, 8.527], [-1.338, 5.101, 10.439], [-6.449, 1.093, 8.452], [-3.433, 6.195, 9.63], [-1.311, 2.768, 9.756], [-6.97, 6.35, 9.688], [-5.114, 2.922, 9.65], [-7.015, 3.269, 11.96], [-3.242, 3.327, 11.875], [-1.279, 0.501, 11.753], [-5.068, 0.477, 11.77], [-5.145, 4.99, 12.7], [-1.336, 5.034, 12.536], [-3.179, 1.238, 13.508], [-6.949, 1.206, 13.548], [-5.058, 2.435, 15.033], [-3.177, 5.878, 14.757], [-1.291, 2.39, 15.068], [-6.975, 5.853, 14.783], [-1.285, -0.074, 16.487], [-6.941, 3.667, 16.578], [-5.068, -0.046, 16.467], [-3.176, 3.689, 16.56], [-6.956, 1.188, 18.009], [-5.04, 4.887, 18.265], [-3.168, 1.225, 17.98], [-1.284, 4.858, 18.289]]}}], "notes_on_the_results": {"notes": ["in cell 1 some or most of the terminating atoms have left the carbon, so the face is no longer as it's named", "the relaxation of cell 1 stopped before it had settled, so those values aren't a fully relaxed interface's", "the search could add or remove atoms at the chemical potentials given, as if from a reservoir, and the interface energy includes what that gained; had the two crystals been their only source, with pure elements left over, the same cells would give −4.15 J/m², or less if those elements reacted in turn"]}, "run_times": ["structure search with the learned potential PET-MAD (216 atoms): 2,007 s on 16 vCPUs (AMD EPYC).", "r²SCAN relaxation in our DFT code (216 atoms): 639 s on 16 vCPUs (AMD EPYC).", "r²SCAN single point in our DFT code (216 atoms): 310 s on 16 vCPUs (AMD EPYC)."]}